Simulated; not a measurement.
{"formula": "CsTa(PO4)2", "space_group": "C2/m", "property": "lattice thermal conductivity", "of": {"temperature_K": 300}, "method": {"name": "the phonons' Boltzmann equation by relaxation times, with three-phonon and isotope scattering, and wave-like tunnelling between branches, on forces from r²SCAN", "program": "The DFT code and phono3py 4.13, with our own scripts for the force constants", "known_error": "In our tests near 300 K, some in PBEsol, crystals that were too anharmonic for this method or had imaginary modes came out at 0.3 to 4 times the measured value."}, "notes": ["The crystal is taken as perfectly ordered, and any mixing of its elements on one kind of site, as in a solid solution, would usually lower the conductivity, and greatly if their masses differ widely.", "An element's sites are numbered in the order in which the structure lists them.", "Wavevectors q are in the reciprocal axes of the conventional cell.", "The values leave out spin–orbit coupling.", "The remaining notes are on the crystal's structure and ground state.", "In a wide-gap oxide of Ti, V, Nb, Ta, Mo or W, the gap in r²SCAN is typically 0 to 15% below the measured edge of absorption, by our tests."], "caution": "Some of these results are doubtful; see the notes after them.", "structure": {"cell": {"a": 8.737, "b": 5.246, "c": 8.879, "beta": 93.39}, "sites": [["Cs", "2a", 0, 0, 0], ["Ta", "2c", 0, 0, 0.5], ["P", "4i", 0.3563, 0, 0.6922], ["O", "4i", 0.2113, 0, 0.5813], ["O", "4i", 0.322, 0, 0.8531], ["O", "8j", 0.0486, 0.2636, 0.3521]], "relaxed_in": "r²SCAN", "starting_structure": "a calculated one from the Materials Project"}, "values": {"conductivity_W_per_m_K": null}, "ground_state": {"method": "r²SCAN", "program": "dft", "energy_above_hull_meV_per_atom": 0, "magnetic_order": "none"}, "notes_on_the_results": {"notes": ["The conductivity isn't settled, since the fitted force constants give imaginary phonons, among them one of 20i cm⁻¹ at q = (2/3, 0, 1/3) (in the Brillouin zone of C2/m), with 95% of its kinetic energy on O (79% on O3 and 13% on O2), so the crystal may be unstable at 0 K in this method, though the error from the fit or the k-points can be as large in a soft mode.", "With the imaginary modes simply left out, phono3py gives 0.95 W/(m K) at 300 K, as a mean over directions, with principal values from 0.37 to 1.5. That is by relaxation times and tunnelling, and without four-phonon scattering. It may be far off, and counts as no value. In our test in DFT, five real crystals with modes of up to 110i cm⁻¹ came out at 0.3 to 1.9 times their measured conductivities.", "Its harmonic spectrum, by frozen waves, leaves it unsettled whether any mode is imaginary. The lowest came out at 13i cm⁻¹ at q = (1/2, 0, −1/4)."]}, "run_times": {"this_property": ["Drawing of randomly displaced supercells: 2 s on 4 vCPUs (AMD EPYC).", "r²SCAN single point, 72 runs: from 12 s (36 atoms, 6 k-points) to 25 s (60 atoms, 4 k-points) on 4 vCPUs (AMD EPYC), summing to 23 min.", "r²SCAN single point, 50 runs: from 7 s to 12 s (both of those: 60 atoms, 6 k-points) on 16 vCPUs (AMD EPYC), summing to 8.1 min.", "r²SCAN DFPT permittivity and Born charges with their ground state (12 atoms, 50 k-points, further k-points of its own for the field's response): 10 s on 16 vCPUs (AMD EPYC).", "phono3py, harmonic phonons, after a fit of force constants to given forces (12 atoms, 770 q-points): 65 s on 16 vCPUs (AMD EPYC).", "phono3py, phonon Boltzmann transport by relaxation times with three-phonon scattering, after a fit of force constants to given forces (12 atoms, 770 q-points): 4.3 min on 16 vCPUs (AMD EPYC).", "Together these used 5.1 vCPU-hours."]}}